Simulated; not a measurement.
{"title": "Si in place of Sb, by its depth in GaSb(110)", "sort": "surface segregation", "process": "epitaxy on GaSb from the vapour, or its doping, pretreatment or contamination", "equation": "Si (deep) + Sb (shallow) → Si (shallow) + Sb (deep)", "surface": "GaSb(110): unreconstructed, and the face of cleavage rather than the usual one of growth. It is clean.", "series": [{"series": "surface segregation, as its sublattice changes (dopant: Si; crystal: GaSb; face: (110); cover: none)", "what_changes": "its sublattice", "here": "anion sites"}, {"series": "surface segregation, as the dopant changes (its sublattice: anion sites; crystal: GaSb; face: (110); cover: none)", "what_changes": "the dopant", "here": "Si"}, {"series": "surface segregation, as the crystal changes (dopant: Si; its sublattice: anion sites; face: (110); cover: none)", "what_changes": "the crystal", "here": "GaSb"}], "method": {"slab": "The slab has 9 atomic layers, and was built at the bulk's r²SCAN+rVV10 lattice constants. Its lowest layer is held, as is the underside's ending of H. The top's reconstruction and cover were chosen, and weren't tested against others. The dopant was relaxed from the lattice's sites, and from those with four neighbours in the lattice also with one bond stretched. No other form, such as an interstitial, was searched for. For this record DFT relaxed all but the 24 held atoms of the slab's 120 (Ga₅₄SiSb₅₃H₁₂), in a periodic cell of 12.95 by 12.21 Å at 90° (1.58 nm²) that is 32.5 Å high.", "dft": "Plane-wave PAW DFT in our DFT code, with a cutoff of 510 eV (around which the plane waves fade out), a 2×2 mesh of k-points shifted from Γ by 0.5 and 0.5 of a step, Gaussian smearing of 0.02 eV and a dipole correction. Structures were converged on r²SCAN+rVV10's own forces, to 0.03 eV/Å unless a doubt says otherwise, by our optimiser, in which a learned potential only chooses the next point. Each energy is then a single point with a search for lower electronic states, magnetic ones included. The values in HSE06-D3(BJ), rev-vdW-DF2 and RPBE are such single points on r²SCAN+rVV10's structures, and not those methods' own minima or saddles. RPBE has no dispersion term, so can put a state that dispersion binds, as it does a large adsorbed molecule, far too high.", "search": "Each slab was relaxed by DFT from the built lattice, with no search for rebuilt forms, so a lower form may exist.", "warnings": "The optimiser's points go through the program's interface for dynamics, which can warn of a trajectory's energy whenever the search jumps to an unrelated structure. A real change of electronic state at a given structure shows against its single point, and is then listed as a doubt."}, "known_errors": ["This sort of step missed our check against measurements. Against 6 measured segregation enthalpies on Si(001) and Ge(001), r²SCAN+rVV10 was off by 0.29 eV on average (53% of their mean size), and too low in 4. On the same structures the error was 0.30 eV (53%) in HSE06-D3(BJ), 0.26 eV (47%) in rev-vdW-DF2, 0.28 eV (51%) in RPBE. Of 9 differences over 0.3 eV between those cases, r²SCAN+rVV10 had the right sign in 8, and was off by 0.39 eV (72%) on average. The references are all one laboratory's, from growth that may not have reached equilibrium, and no compound was checked.", "On our structures, mostly of non-metals, VASP's single points repeated 133 of r²SCAN+rVV10's barriers to 0.008 eV on average (1% of their mean size), and 159 reaction energies to 0.012 eV (1%). A finer k-mesh moved such values by under 0.01 eV on average (under 1%), and by 0.17 eV at most.", "Segregation energies can depend more on the k-mesh than that average, where the dopant gives a carrier. A dopant can also give its carrier to the surface's own states, and its energy then needn't have levelled off by the deep reference's layer.", "Energies are electronic ones, extrapolated to no smearing, with no zero-point, thermal or entropy terms and no spin–orbit coupling. They hold for this slab and coverage, and the slab's size wasn't varied for this case."], "values": [{"quantity": "segregation energy to the top atomic layer", "definition": "The neutral slab's energy with the Si atom there, less that with it in the sixth atomic layer, so it's negative where the shallower site is favoured. There is one Si atom to 158 Å² of the face, so neither state is the dilute bulk's.", "eV": {"r²SCAN+rVV10": 0.48, "HSE06-D3(BJ)": 0.17, "rev-vdW-DF2": 0.72, "RPBE": 0.71}, "agreement": "The slab's 3 methods with dispersion agree on the sign, and span 0.55 eV, or 115% of r²SCAN+rVV10's value. RPBE, without dispersion, has the same sign as r²SCAN+rVV10."}, {"quantity": "segregation energy to the second atomic layer", "definition": "As for the value before, at this site.", "eV": {"r²SCAN+rVV10": 0.01, "HSE06-D3(BJ)": -0.03, "rev-vdW-DF2": 0.07, "RPBE": 0.06}, "agreement": "The slab's 3 methods with dispersion lie on both sides of zero, and span 0.10 eV."}, {"quantity": "segregation energy to the third atomic layer", "definition": "As for the value before, at this site.", "eV": {"r²SCAN+rVV10": 0.06, "HSE06-D3(BJ)": 0.04, "rev-vdW-DF2": 0.08, "RPBE": 0.09}, "agreement": "The slab's 3 methods with dispersion agree on the sign, and span 0.04 eV. RPBE, without dispersion, has the same sign as r²SCAN+rVV10."}, {"quantity": "segregation energy to the fourth atomic layer", "definition": "As for the value before, at this site.", "eV": {"r²SCAN+rVV10": -0.01, "HSE06-D3(BJ)": -0.03, "rev-vdW-DF2": 0.0, "RPBE": 0.0}, "agreement": "The slab's 3 methods with dispersion span 0.03 eV."}], "notes": ["HSE06-D3(BJ)'s values are less sure, since the program warned of the state “Si in the second atomic layer”, the state “Si in the third atomic layer”, the state “Si in the fourth atomic layer” and the state “Si in the sixth atomic layer” (gap may close).", "In HSE06-D3(BJ) the atoms' moments differ much from r²SCAN+rVV10's in the state “Si in the third atomic layer”, the state “Si in the fourth atomic layer” and the state “Si in the sixth atomic layer”."], "states": {"about": "All of these are r²SCAN+rVV10's, unless a key names another method. An atom's number is its place in the cell, and a bonded neighbour is any atom within about 1.3 times the sum of the covalent radii, which at a saddle can be a mere contact. Atoms' moments are Hirshfeld's. A slab's gap and edges are those of the whole thin slab at its k-points, surface states and underside included, so they aren't the material's own. Those points omit Γ, so they can overstate even the slab's gap, and serve only to compare states. The dipole is the whole cell's, and is positive where its positive end is on top.", "each": [{"state": "Si in the top atomic layer", "formula": "Ga₅₄SiSb₅₃H₁₂", "forms_relaxed_by_dft": 1, "bonded_neighbours_Å": {"Si4": "Ga7 2.39, Ga8 2.39, Ga16 2.41"}, "bader_charges_e": {"Si4": -0.22}, "moments_muB": {"cell": 1.0, "Si4": 0.59}, "gap_eV": {"r²SCAN+rVV10": 0.75, "HSE06-D3(BJ)": 1.03}, "band_edges_from_the_vacuum_eV": {"r²SCAN+rVV10": {"highest_filled": -4.83, "lowest_empty": -4.08}, "HSE06-D3(BJ)": {"highest_filled": -4.95, "lowest_empty": -3.91}}, "dipole_e_Å": 0.04, "positions_Å": "Si4 2.16 4.55 24.45; Ga7 0.00 5.55 24.16; Ga8 4.31 5.55 24.16; Ga16 2.16 3.02 22.59"}, {"state": "Si in the second atomic layer", "formula": "Ga₅₄SiSb₅₃H₁₂", "forms_relaxed_by_dft": 2, "bonded_neighbours_Å": {"Si20": "Ga8 2.39, Ga32 2.42, Ga22 2.42, Ga23 2.42"}, "bader_charges_e": {"Si20": -0.17}, "gap_eV": {"r²SCAN+rVV10": 0.0, "HSE06-D3(BJ)": 0.07}, "dipole_e_Å": -0.2, "positions_Å": "Ga8 4.33 5.80 23.97; Si20 4.32 7.61 22.41; Ga22 2.34 8.99 22.55; Ga23 6.31 8.99 22.56; Ga32 4.33 6.16 20.47"}, {"state": "Si in the third atomic layer", "formula": "Ga₅₄SiSb₅₃H₁₂", "forms_relaxed_by_dft": 2, "bonded_neighbours_Å": {"Si28": "Ga40 2.41, Ga31 2.42, Ga16 2.43, Ga32 2.43"}, "bader_charges_e": {"Si28": -0.16}, "gap_eV": {"r²SCAN+rVV10": 0.0, "HSE06-D3(BJ)": 0.06}, "dipole_e_Å": -0.12, "positions_Å": "Ga16 2.17 3.18 22.35; Si28 2.17 4.51 20.32; Ga31 0.19 5.91 20.29; Ga32 4.15 5.91 20.30; Ga40 2.17 3.11 18.36"}, {"state": "Si in the fourth atomic layer", "formula": "Ga₅₄SiSb₅₃H₁₂", "forms_relaxed_by_dft": 2, "bonded_neighbours_Å": {"Si44": "Ga56 2.41, Ga32 2.41, Ga46 2.42, Ga47 2.43"}, "bader_charges_e": {"Si44": -0.15}, "gap_eV": {"r²SCAN+rVV10": 0.0, "HSE06-D3(BJ)": 0.05}, "dipole_e_Å": -0.04, "positions_Å": "Ga32 4.33 6.16 20.10; Si44 4.32 7.56 18.13; Ga46 2.35 8.95 18.17; Ga47 6.31 8.95 18.17; Ga56 4.33 6.15 16.18"}, {"state": "Si in the sixth atomic layer", "formula": "Ga₅₄SiSb₅₃H₁₂", "forms_relaxed_by_dft": 2, "bonded_neighbours_Å": {"Si68": "Ga80 2.41, Ga56 2.41, Ga70 2.42, Ga71 2.43"}, "bader_charges_e": {"Si68": -0.15}, "gap_eV": {"r²SCAN+rVV10": 0.0, "HSE06-D3(BJ)": 0.05}, "dipole_e_Å": 0.12, "positions_Å": "Ga56 4.33 6.16 15.80; Si68 4.32 7.55 13.83; Ga70 2.34 8.95 13.82; Ga71 6.30 8.95 13.82; Ga80 4.32 6.15 11.87"}]}, "run_times": ["r²SCAN+rVV10 relaxation in our DFT code, with the learned potential PET-MAD choosing the steps, 9 runs (120 atoms): 425 to 1,384 s each on 32 vCPUs (AMD EPYC, Intel Xeon).", "r²SCAN+rVV10 single point in our DFT code, with a search for lower electronic states, 9 runs (120 atoms): 225 to 600 s each on 32 vCPUs (AMD EPYC, Intel Xeon).", "rev-vdW-DF2 single point in our DFT code, with a search for lower electronic states, 5 runs (120 atoms): 124 to 444 s each on 32 vCPUs (AMD EPYC, Intel Xeon).", "RPBE single point in our DFT code, with a search for lower electronic states, 5 runs (120 atoms): 110 to 366 s each on 32 vCPUs (AMD EPYC, Intel Xeon).", "HSE06-D3(BJ) single point in our DFT code, with a search for lower electronic states, 5 runs (120 atoms): 39 to 50 s each on one H100."]}